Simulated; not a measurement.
{"formula": "Rb2Li2NpSe4", "space_group": "C2/m", "property": "electric field gradients and quadrupole couplings", "method": {"name": "r²SCAN+rVV10", "program": "dft", "known_error": "In our tests on 74 crystals, none a known magnet or with a U, 83 quadrupole couplings lay typically 10% from the measured ones, but small ones can be far off, and in four salts with nearly degenerate d orbitals Fe's Mössbauer splittings were mostly 1.6 to 3 times too large."}, "notes": ["The gradients are for atoms at rest. Vzz is the tensor's principal value of largest size. A coupling is the size of eQVzz/h, for the isotope's tabulated quadrupole moment Q (Stone, IAEA, INDC(NDS)-0833, 2021). A site's number counts its element's sites in the structure's order.", "Spin–orbit coupling is left out, which can move the gradients at and beside Np. In our tests it moved some heavy elements' by next to nothing, and Bi's in Bi₂Se₃ by over half.", "The gradients are those of the magnetic state, whose order, uneven filling of the orbitals or slight distortion can give a site a gradient or an asymmetry that the structure's symmetry forbids. Where it makes a site's atoms differ, the largest is given. An NQR line leaves out the hyperfine field of that order, which would split it.", "The remaining notes are on the crystal's structure and ground state.", "A partly filled 5f shell has several states in r²SCAN, and a calculation can end in one that is up to 0.1 eV per atom above the lowest, with another gap and another ranking of the magnetic orders.", "The ground state's moments on neptunium are the spins alone, without the orbital moments that spin–orbit coupling brings. The real moments on neptunium, and their order, may be quite different, or they may vanish.", "r²SCAN puts the filled 5f levels of neptunium too high and the empty ones too low, so the real gap may be much wider than r²SCAN's.", "With spin–orbit coupling a gap in r²SCAN+rVV10 is usually too narrow, so it needn't be nearer the real one than the gap without.", "r²SCAN+rVV10 can choose the wrong magnetic order, or give one to a crystal that really has none."], "values": {"sites": {"Rb": {"Vzz_1e21_V_per_m2": -2.08, "asymmetry": 0.0, "isotope": "87Rb", "quadrupole_coupling_size_MHz": 6.71, "highest_NQR_line_MHz": 3.35}, "Li": {"Vzz_1e21_V_per_m2": -0.038, "asymmetry": 0.41, "Vzz_axis": "along b", "isotope": "7Li", "quadrupole_coupling_size_MHz": 0.037, "highest_NQR_line_MHz": 0.019}, "Np": {"Vzz_1e21_V_per_m2": null}, "Se1": {"Vzz_1e21_V_per_m2": -2.73, "asymmetry": 0.74}, "Se2": {"Vzz_1e21_V_per_m2": 2.6, "asymmetry": 0.56}}}, "structure": {"cell": {"a": 15.427, "b": 4.256, "c": 7.903, "beta": 109.72}, "sites": [["Rb", "4i", 0.1377, 0, 0.5631], ["Li", "4i", 0.318, 0, 0.0125], ["Np", "2a", 0, 0, 0], ["Se", "4i", 0.1931, 0, 0.1663], ["Se", "4i", 0.483, 0, 0.2301]], "relaxed_in": "r²SCAN+rVV10", "starting_structure": "a calculated one from the Alexandria database"}, "ground_state": {"method": "r²SCAN+rVV10", "program": "dft", "energy_above_hull_meV_per_atom": 0, "magnetic_order": "antiferromagnetic"}, "notes_on_the_results": {"notes": ["In 10²¹ V/m², Vzz comes out as +12.5 (asymmetry 0.15) at Np. That isn't given as a value, since the f shell may be partly filled, and this calculation can't be relied on for which of its orbitals are filled."]}, "run_times": {"this_property": ["r²SCAN+rVV10 single point with electric field gradients (18 atoms, 100 k-points, spin-polarised): 1.8 min on 16 vCPUs (AMD EPYC)."]}}